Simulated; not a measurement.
{"formula": "Tl3Pm2YSe6", "space_group": "C2/m", "property": "refractive index and optical absorption", "method": {"name": "r²SCAN+rVV10 by independent particles, moved to HSE06's gap, without excitons, local fields, phonons or spin–orbit coupling", "program": "our DFT code", "known_error": "We have no test with 4f electrons held in the core, and in our tests on 54 other crystals with direct gaps over 1.2 eV, it missed the refractive index measured below the gap by 3% on average."}, "notes": ["If p, d or f levels of Tl form a band edge, spin–orbit coupling mixes them, which can brighten a weak or forbidden transition, though not one that parity forbids, and can shrink the spread between polarisations. The 4f electrons of Pm are held in the core, so every transition from or to them is missing, and the real crystal can absorb light below these onsets.", "The onsets share the error of HSE06's gap. In our tests on six semiconductors with 4f electrons in the core, HSE06's gap was narrower than the measured one, mostly an edge of absorption, by 0.35 eV on average and by up to 0.6.", "Coordinates of k are in the reciprocal axes of the conventional cell.", "The remaining notes are on the crystal's structure and ground state.", "Pm is calculated as trivalent, with its 4f electrons held in the core, so their moment and levels are left out. Its PAW file is pslibrary's, regenerated with an added f projector that was set by agreement with VASP.", "The gap in r²SCAN+rVV10 is typically 20 to 30% too narrow, by our tests.", "The ground state's values with spin–orbit coupling are our DFT code's without it, plus the changes that VASP finds in r²SCAN, since our DFT code can't add it with our PAW files that hold 4f electrons in the core."], "caution": "Some of these results are doubtful; see the notes after them.", "structure": {"cell": {"a": 7.295, "b": 12.632, "c": 8.054, "beta": 107.57}, "sites": [["Tl", "2a", 0, 0, 0], ["Tl", "4g", 0, 0.3318, 0], ["Pm", "4h", 0, 0.1665, 0.5], ["Y", "2d", 0, 0.5, 0.5], ["Se", "4i", 0.2434, 0, 0.7114], ["Se", "8j", 0.2332, 0.3365, 0.7094]], "relaxed_in": "r²SCAN+rVV10", "starting_structure": "a calculated one from the Alexandria database"}, "values": {"refractive_index_at_long_wavelengths": 2.73, "electronic_permittivity": 7.46, "refractive_index_at_589_nm": 3.0, "refractive_index_at_589_nm_by_polarisation": {"along b": 2.97, "along a": 2.97, "perpendicular to the ab plane": 3.05}, "birefringence_at_long_wavelengths": 0.066, "birefringence_at_589_nm": 0.086, "abbe_number": null, "onset_of_direct_absorption_at_1_per_μm_eV": 2.72, "onset_above_band_gap_eV": 1.03, "onset_of_direct_absorption_at_10_per_μm_eV": 3.46, "direct_absorption_at_589_nm_per_μm": 0, "efficiency_of_an_ideal_solar_cell_0.5_μm_thick_by_direct_absorption_percent": 4.9}, "ground_state": {"method": "r²SCAN+rVV10", "program": "our DFT code", "energy_above_hull_meV_per_atom": 2, "magnetic_order_without_4f_moments": "none"}, "notes_on_the_results": {"notes": ["Every transition is moved up by 0.30 eV, which makes the least direct gap 2.31 eV, as in HSE06. The band gap in HSE06 is 1.69 eV, and without phonons nothing is absorbed between the two.", "The transition across r²SCAN+rVV10's least direct gap, at a point near k = (0, 0.11, 0.5), is weak: its Kane energy 2|p|²/m is 0.02 eV, as a mean over polarisations. The first transition at that point whose mean Kane energy is 1 eV or more lies 1.20 eV higher.", "Direct absorption that is under 1 per μm, but can still matter in a thick piece, begins at the least direct gap of 2.31 eV.", "Some polarisation reaches 1 per μm at 2.69 eV, and at 2.78 eV all of them do, a spread of 0.09 eV. The first polarisation lies nearly perpendicular to the ab plane and the last along a, 86° apart.", "Up to 9 eV, the mean ε₂, smoothed by 0.1 eV, has peaks of 13 at 3.8 eV, 15 at 4.9 eV and 3.4 at 8.1 eV.", "The mean index rises by 0.2616 from 656 to 486 nm, for an Abbe number of 7.6, which doesn't count, since the crystal absorbs at or near those wavelengths.", "Sunlight (AM1.5G) offers 22.8 mA/cm² above the band gap of 1.69 eV, of which a film 500 nm thick on a mirror, with no reflection at its front, absorbs 3.9 by direct transitions. With only the radiative loss of a perfect absorber with that gap, a film's efficiency would be 4.9%. With so indirect a gap a real film also absorbs with a phonon's help, as silicon does, and could be far more efficient.", "Spin–orbit coupling, which is left out, narrows the least direct gap by an estimated 0.20 eV, and may move the onsets by as much."]}, "run_times": {"this_property": ["Our DFT code, HSE06 single point with band energies (12 atoms, 45 k-points, bands at 7 k-points): 5.5 min on 16 vCPUs (Intel Xeon).", "Our DFT code, r²SCAN+rVV10 single point with independent-particle optics (12 atoms, 48 k-points, 162 bands, k·p interpolation between the k-points): 3.0 min on 4 vCPUs (Intel Xeon).", "Our DFT code, r²SCAN+rVV10 single point with independent-particle optics (12 atoms, 48 k-points, 1 k-point for the optics, 38 empty bands): 52 s on 4 vCPUs (Intel Xeon).", "Together these used 1.7 vCPU-hours."]}}